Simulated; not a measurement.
{"title": "The residual resistivity of CuAl2 (θ phase) with Ge on sites of Al, 6.2 for each 100 of all its sites, which is 9% of its Al sites", "composition, at.%": {"Cu": 33.3, "Al": 60.5, "Ge": 6.2}, "the perfect crystal": "CuAl2 (θ phase), I4/mcm (140)", "series": ["The residual resistivity of CuAl2 (θ phase) with Ge on sites of Al", "The residual resistivity of CuAl2 (θ phase) with defects, about 6 for each 100 of all the crystal's sites", "The residual resistivity of aluminides with Ge on sites of Al, about 6 for each 100 of all the crystal's sites"], "method": "The Kubo–Greenwood formula, summed by our own script on the levels and velocities of plane-wave PAW DFT in VASP 6.6.1, in r²SCAN, PBEsol and LDA, all on structures that PBEsol relaxed at 400 eV on 2×2×2 k-points. Each method has one self-consistent run on each cell, on 8 other inequivalent k-points, at 400 eV, with a Gaussian smearing of 0.1 eV and the PBE PAW datasets Al, Cu and Ge. The runs have no spin, and no moments were tried. A periodic cell conducts perfectly by itself, so each one's conductivity, as a mean over directions, was summed with an added scattering rate η of 0.1 to 0.5 eV (a Lorentzian's half width), and fitted to 1/(ρ + aη) + cη. The result is the cells' mean ρ, and the extrapolation is our own. The atoms are at rest, so it leaves out phonons, as well as grain boundaries, surfaces, spin–orbit coupling and localisation beyond the cell.", "structures found by": "Three supercells of different shapes each had 70 Cu and 140 Al sites. In each, 13 random Al atoms were replaced by Ge. Each cell was shaken and relaxed on the learned potential PET-MAD, and PBEsol then relaxed its atoms and its cell. The disorder is frozen in, and wasn't annealed. We didn't calculate whether the crystal would hold so much, or would hold it in this form, so a real film may instead have other defects, clusters or a second phase.", "our tests": "We compared about 680 of our results with about 3 defects for each 100 sites, in PBEsol, with the dilute limit by another method and program, which they needn't match exactly. In hosts with ample carriers, about 530 defects with no spin gave a median of 0.99 times that limit, with four fifths between 0.78 and 1.22 times, and all between 0.3 and 2.5. Another 70 weak scatterers, whose limit is under 5 µΩ·cm, gave 0.8 to 2.3 times, and 34 that were run with spin 0.2 to 1.9. In semimetals and other hosts with few carriers, 46 gave 0.1 to 3.3 times. That leaves out the cases that we call unresolved and ten whose guests lay in another place, and no larger amount was compared. The functionals share these errors, so their spread is no bound on them.", "lab check": "This method narrowly passed its lab check on crystals. r²SCAN (or PBEsol, for three with moments) was off by a factor of 1.32 on average, where our limit for passing is 1.35, against the measured residual resistivities of 21 crystals with 2 to 26% of vacancies or solutes. It gave 0.6 to 1.3 times the measured value, but 3.5 times for one nitride whose perfect crystal is unstable. It put in the right order all ten pairs that differ only in amount, and whose measured values differ by over 20%. None had interstitials or exchanged atoms, and none was of NiAl, TiN, Ru, Mo, Rh or Ir.", "doubts": ["Some of these results are doubtful; see the notes after them."], "results": {"r²SCAN": {"the residual resistivity, in µΩ·cm": 8.9, "the same from each cell alone, µΩ·cm": [10.2, 7.9, 8.6], "the same from η of 0.2 to 0.6 eV, µΩ·cm": 9.9, "the same for the perfect crystal, which should give zero, µΩ·cm": 0.8, "states at the Fermi level, per eV and atom": 0.3, "the perfect crystal's states there": 0.29}, "PBEsol": {"the residual resistivity, in µΩ·cm": 7.8, "the same from each cell alone, µΩ·cm": [8.9, 6.8, 7.7], "the same from η of 0.2 to 0.6 eV, µΩ·cm": 8.7, "the same for the perfect crystal, which should give zero, µΩ·cm": 0.7, "states at the Fermi level, per eV and atom": 0.31, "the perfect crystal's states there": 0.31}, "LDA": {"the residual resistivity, in µΩ·cm": 7.6, "the same from each cell alone, µΩ·cm": [8.8, 6.6, 7.6], "the same from η of 0.2 to 0.6 eV, µΩ·cm": 8.5, "the same for the perfect crystal, which should give zero, µΩ·cm": 0.7, "states at the Fermi level, per eV and atom": 0.31, "the perfect crystal's states there": 0.31}}, "the methods' range, as % of their mean": 16, "the resistivity over the number of defects for each 100 of all the sites, µΩ·cm": {"r²SCAN": 1.4, "PBEsol": 1.3, "LDA": 1.2}, "each element's rough share of the states at the Fermi level within the atoms' spheres, in r²SCAN, %": {"Cu": 52, "Al": 39, "Ge": 8}, "the relaxed cells, in PBEsol": {"density, g/cm³": 4.8, "the perfect crystal's density, g/cm³": 4.49, "swelling over the perfect crystal with as many sites, % by volume (unsure by 0.5 points or more)": 0.4, "the largest principal strain of any cell against the perfect crystal, at equal volumes, % (unsure by up to 2 points)": 0.8, "rms move of the atoms from their sites, Å": 0.04, "shortest and typical distance from an atom of the first element to the nearest of the second, Å": {"Ge–Ge": [2.65, 3.78], "Ge–Cu": [2.54, 2.57], "Ge–Al": [2.59, 2.62], "Cu–Cu": [2.41, 2.42], "Cu–Al": [2.52, 2.54], "Al–Al": [2.66, 2.71]}}, "the first cell": {"vectors, Å": [[-11.987, -5.995, 4.841], [-6.008, 12.012, -4.85], [-2.996, -8.998, -12.108]], "atoms, Å": [["Al", -17.01, -2.01, -9.7], ["Al", -15.96, -5.03, -9.72], ["Al", -17.04, -3.92, -7.27], ["Al", -14.04, 0.98, -12.14], ["Al", -12.96, -2.0, -12.15], ["Al", -14.07, -0.9, -9.71], ["Al", -5.03, -8.02, -9.68], ["Al", -9.96, -0.97, -12.08], ["Al", -11.04, 2.06, -12.13], ["Al", -14.06, -5.06, -7.28], ["Al", -12.93, -9.94, -4.85], ["Al", -12.92, -8.04, -7.26], ["Al", -14.03, -6.96, -4.81], ["Al", -11.05, -2.04, -9.69], ["Al", -9.95, -6.93, -7.27], ["Al", -9.92, -5.05, -9.64], ["Al", -11.02, -3.94, -7.25], ["Al", -8.04, 0.95, -12.08], ["Al", -6.96, -3.96, -9.69], ["Al", -6.99, -2.04, -12.11], ["Al", -8.04, -0.96, -9.69], ["Al", -8.03, -5.03, -7.27], ["Al", -12.96, 2.05, -9.76], ["Al", -6.94, -8.05, -7.27], ["Al", -8.02, -6.96, -4.86], ["Al", -5.05, -2.05, -9.69], ["Al", -3.94, -6.96, -7.28], ["Al", -3.96, -5.04, -9.7], ["Al", -5.04, -3.95, -7.26], ["Al", -11.03, -8.02, -4.85], ["Al", -15.97, -0.98, -7.28], ["Al", -15.96, 0.98, -9.71], ["Al", -17.04, 2.08, -7.28], ["Al", -14.1, 0.92, -7.28], ["Al", -12.96, -2.0, -7.28], ["Al", -14.07, -0.92, -4.88], ["Al", -11.02, 3.98, -9.75], ["Al", -9.98, -0.98, -7.3], ["Al", -9.94, 0.96, -9.72], ["Al", -2.04, -5.05, -7.28], ["Al", -6.95, 2.05, -9.68], ["Al", -18.94, -2.02, -7.28], ["Al", -8.04, 5.07, -9.71], ["Al", -11.07, -2.05, -4.84], ["Al", -9.96, -6.96, -2.42], ["Al", -9.9, -5.06, -4.84], ["Al", -10.99, -3.96, -2.43], ["Al", -8.04, 0.97, -7.31], ["Al", -6.94, -3.99, -4.86], ["Al", -6.96, -2.04, -7.27], ["Al", -17.02, -2.02, -4.85], ["Al", -3.95, -0.95, -7.27], ["Al", -15.95, -5.03, -4.81], ["Al", -5.03, 2.06, -7.29], ["Al", -5.03, -2.06, -4.88], ["Al", -9.89, 5.11, -7.26], ["Al", -3.94, -5.04, -4.85], ["Al", -5.03, -3.96, -2.43], ["Al", -14.03, -5.02, -2.42], ["Al", -18.94, 2.07, -4.87], ["Al", -12.93, -8.03, -2.43], ["Al", -2.04, -0.98, -4.85], ["Al", -17.03, 3.98, -4.86], ["Al", -15.93, -0.92, -2.43], ["Al", -15.97, 0.99, -4.89], ["Al", -17.07, 2.09, -2.45], ["Al", -8.05, -5.06, -2.42], ["Al", -12.94, 2.05, -4.79], ["Al", -14.05, 5.06, -4.84], ["Al", -12.93, -2.05, -2.42], ["Al", -14.09, -0.92, 0.05], ["Al", -10.0, -0.96, -2.38], ["Al", -9.95, 0.92, -4.85], ["Al", -11.01, 2.02, -2.38], ["Al", -8.01, 7.0, -7.29], ["Al", -6.96, 3.98, -7.3], ["Al", -8.05, 5.1, -4.87], ["Al", -11.06, -2.06, 0.03], ["Al", -15.94, 5.06, -2.43], ["Al", -9.92, -5.06, 0.01], ["Al", -11.03, -3.94, 2.47], ["Al", -8.06, 0.98, -2.37], ["Al", -6.95, -3.97, 0.04], ["Al", -8.07, -0.96, 0.01], ["Al", -5.05, 3.97, -4.86], ["Al", -3.93, -0.93, -2.44], ["Al", -3.94, 0.92, -4.85], ["Al", -5.04, 2.04, -2.43], ["Al", -2.03, 0.97, -2.43], ["Al", -6.96, 8.04, -4.89], ["Al", -0.97, -2.03, -2.43], ["Al", -2.02, -0.96, 0.0], ["Al", -14.04, 6.97, -2.41], ["Al", -12.96, 2.05, 0.01], ["Al", -12.94, 3.98, -2.39], ["Al", -17.03, -3.94, -12.11], ["Al", -5.03, -2.04, 0.03], ["Al", -9.96, 5.04, -2.42], ["Al", -9.96, 7.0, -4.86], ["Al", -11.05, 8.07, -2.44], ["Al", -14.04, -5.04, -12.11], ["Al", -12.96, -9.95, -9.68], ["Al", -9.99, 0.96, 0.02], ["Al", -14.04, -6.96, -9.71], ["Al", -8.07, 6.94, -2.44], ["Al", -6.96, 3.99, -2.44], ["Al", -11.06, -3.9, -12.13], ["Al", -17.03, 3.97, -0.04], ["Al", -3.98, 5.03, -2.41], ["Al", -15.99, 0.99, 0.02], ["Al", -8.07, -0.94, -14.53], ["Al", -11.05, -8.02, -9.69], ["Al", -15.94, -0.93, -12.12], ["Al", -9.95, -11.04, -9.7], ["Al", -11.03, -9.95, -7.27], ["Al", -8.06, -5.05, -12.12], ["Al", -6.96, -9.93, -9.69], ["Al", -3.92, 0.92, 0.0], ["Al", -8.01, -6.97, -9.65], ["Al", -17.05, -8.04, -9.67], ["Al", -3.96, -6.96, -12.1], ["Al", -12.97, -2.03, 2.47], ["Al", -5.07, -3.96, -12.1], ["Al", -14.04, -11.05, -7.26], ["Al", -18.9, -3.92, -9.7], ["Al", -18.92, -2.04, -12.11], ["Al", -14.03, -12.94, -4.85], ["Cu", -18.01, -5.98, -8.47], ["Cu", -6.0, 0.0, -10.9], ["Cu", -14.98, -2.98, -10.91], ["Cu", -14.98, -3.01, -8.49], ["Cu", -11.99, 0.02, -13.34], ["Cu", -12.0, 0.0, -10.92], ["Cu", -14.99, -9.0, -6.05], ["Cu", -14.99, -9.0, -3.64], ["Cu", -12.01, -5.98, -8.47], ["Cu", -12.0, -5.98, -6.06], ["Cu", -9.02, -3.02, -10.89], ["Cu", -9.0, -2.99, -8.47], ["Cu", -8.99, -8.98, -6.07], ["Cu", -14.99, 3.01, -8.5], ["Cu", -5.99, -5.98, -8.47], ["Cu", -5.98, -6.01, -6.06], ["Cu", -17.99, 0.02, -8.49], ["Cu", -17.99, 0.02, -6.08], ["Cu", -14.99, -3.02, -6.07], ["Cu", -14.97, -2.96, -3.64], ["Cu", -12.02, 0.02, -8.5], ["Cu", -12.0, 0.03, -6.06], ["Cu", -8.99, 3.0, -10.91], ["Cu", -9.01, 3.03, -8.49], ["Cu", -11.98, -5.98, -3.63], ["Cu", -11.99, -5.98, -1.21], ["Cu", -9.0, -3.0, -6.04], ["Cu", -8.98, -2.98, -3.63], ["Cu", -6.0, 0.0, -8.48], ["Cu", -6.01, 0.0, -6.06], ["Cu", -5.97, -6.01, -3.63], ["Cu", -11.99, 6.0, -6.06], ["Cu", -2.99, -3.01, -6.07], ["Cu", -3.01, -3.0, -3.64], ["Cu", -5.99, 6.02, -8.5], ["Cu", -5.98, 6.0, -6.08], ["Cu", -14.96, 3.01, -6.07], ["Cu", -14.99, 3.02, -3.64], ["Cu", -15.0, -2.97, -1.21], ["Cu", -3.03, 2.99, -3.63], ["Cu", -11.99, 0.01, -3.63], ["Cu", -12.03, -0.01, -1.19], ["Cu", -9.02, 3.01, -6.06], ["Cu", -8.98, 2.99, -3.64], ["Cu", -11.98, -5.99, 1.21], ["Cu", -11.98, -5.99, 3.63], ["Cu", -9.0, -3.0, -1.19], ["Cu", -9.01, -3.0, 1.22], ["Cu", -6.03, -0.01, -3.64], ["Cu", -5.99, -0.01, -1.22], ["Cu", -9.02, 9.03, -6.07], ["Cu", -8.99, 9.02, -3.64], ["Cu", -14.99, 3.01, -1.21], ["Cu", -18.0, -5.99, -10.89], ["Cu", -12.0, 6.02, -3.63], ["Cu", -11.98, 6.02, -1.21], ["Cu", -12.02, -0.01, 1.23], ["Cu", -14.99, -8.99, -8.46], ["Cu", -9.0, 3.02, -1.2], ["Cu", -11.99, -5.98, -10.89], ["Cu", -6.01, 6.02, -3.64], ["Cu", -9.01, -2.99, -13.32], ["Cu", -11.98, -11.99, -8.47], ["Cu", -11.99, -11.99, -6.06], ["Cu", -9.01, -8.99, -10.9], ["Cu", -9.01, -8.98, -8.48], ["Cu", -3.02, 2.99, -1.2], ["Cu", -6.02, -6.0, -10.9], ["Cu", -8.99, 3.01, -15.75], ["Cu", -8.99, 3.0, -13.33], ["Ge", -15.91, -6.92, -7.26], ["Ge", -12.9, -3.89, -9.69], ["Ge", -9.89, 0.92, -14.55], ["Ge", -12.9, -3.9, -4.84], ["Ge", -11.07, 2.07, -7.33], ["Ge", -8.11, -0.92, -4.87], ["Ge", -12.94, 3.95, -7.32], ["Ge", -14.09, 0.93, -2.42], ["Ge", -12.91, -3.9, 0.01], ["Ge", -11.07, 3.92, -4.76], ["Ge", -6.9, 2.12, -4.86], ["Ge", -6.9, -2.12, -2.37], ["Ge", -6.92, 2.09, 0.01]]}, "notes_on_the_results": {"doubts": ["The perfect crystal should give zero, but gives 0.72 µΩ·cm in PBEsol, as the fit can take low transitions between a crystal's own bands for scattering. This value may be too high by about as much."]}, "run_times": ["relaxations with the learned potential PET-MAD, and not DFT, 4 runs (210 atoms): 34 to 43 s each on 4 vCPUs (AMD EPYC).", "PBEsol relaxation, in VASP, 4 runs (210 atoms): 405 to 2,852 s each on 32 vCPUs (AMD EPYC, Intel Xeon).", "r²SCAN single point with optical matrix elements, in VASP, 6 runs (210 atoms): 1,344 to 3,629 s each on 32 vCPUs (AMD EPYC, Intel Xeon).", "PBEsol single point with optical matrix elements, in VASP, 6 runs (210 atoms): 1,406 to 2,064 s each on 32 vCPUs (AMD EPYC, Intel Xeon).", "LDA single point with optical matrix elements, in VASP, 6 runs (210 atoms): 1,351 to 2,484 s each on 32 vCPUs (AMD EPYC, Intel Xeon)."]}